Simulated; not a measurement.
{"formula": "C10H7ClN4", "space_group": "P-1", "property": "orbital make-up of the electronic states", "method": {"name": "r²SCAN+rVV10, with Löwdin's projections of the states", "program": "our DFT code", "known_error": "In our tests on 61 crystals, our DFT code and VASP agreed within 0.05 eV on a centre and 1 point on a share nine times in ten, but another choice of orbitals often changes a share by 10 to 60% of itself, and typically moves a centre by 0.1 eV, or by 0.3 for an early metal's d and 0.7 for a metal's p."}, "notes": ["Our DFT code projects the states on free atoms' orbitals, made orthogonal by Löwdin's method, and our own script averages over energy, so counts and shares are approximate.", "A shell's centre is the mean energy of the middle 80% of its filled states, over all its element's atoms, and its marks are the means around their 10% and 90% points. Its count includes its share of the bonds, so a formally empty shell has one too.", "What a shell has below the lowest energy that is counted, as in the 2s bands of N, O and F, is left out, so its count can be short.", "Energies are from the valence-band top, and states are counted down to −12 eV. A shell may have gaps between its marks, so its centre is a mean and needn't be a level. Weight in a distant band can pull a mark far out, and the centre too.", "The shares of the highest filled and the lowest empty state are means over any states that are degenerate with them. Those within 0.3 eV can differ, since a flatter band nearby can outweigh that state.", "The rest of the states lies in shells that aren't named, such as most elements' outer s, or in no orbital, as between the atoms.", "The remaining notes are on the crystal's structure and ground state.", "In a crystal of molecules, the gap in r²SCAN+rVV10 was typically 35 to 45% narrower than by G₀W₀ in our tests."], "structure": {"cell": {"a": 6.675, "b": 7.499, "c": 9.811, "alpha": 76.19, "beta": 82.38, "gamma": 77.09}, "sites": [["C", "2i", 0.1553, 0.2583, 0.1484], ["C", "2i", 0.1806, 0.21, 0.7946], ["C", "2i", 0.1861, 0.1763, 0.0301], ["C", "2i", 0.1912, 0.148, 0.2798], ["C", "2i", 0.247, 0.018, 0.7986], ["C", "2i", 0.2517, 0.9783, 0.0503], ["C", "2i", 0.2566, 0.9511, 0.3011], ["C", "2i", 0.2824, 0.9013, 0.9283], ["C", "2i", 0.2842, 0.8693, 0.1865], ["C", "2i", 0.2977, 0.8355, 0.4454], ["H", "2i", 0.1016, 0.409, 0.1323], ["H", "2i", 0.1692, 0.2133, 0.3698], ["H", "2i", 0.1629, 0.8585, 0.5205], ["H", "2i", 0.2667, 0.9658, 0.703], ["H", "2i", 0.3323, 0.7188, 0.2005], ["H", "2i", 0.3388, 0.6863, 0.4462], ["H", "2i", 0.4256, 0.8726, 0.4849], ["N", "2i", 0.1508, 0.2902, 0.901], ["N", "2i", 0.349, 0.7064, 0.9482], ["N", "2i", 0.3924, 0.6444, 0.84], ["N", "2i", 0.4393, 0.5737, 0.7481], ["Cl", "2i", 0.1308, 0.3564, 0.6295]], "relaxed_in": "r²SCAN+rVV10", "starting_structure": "a measured one from the Crystallography Open Database"}, "values": {"filled_shells": {"C 2p": {"electrons_per_atom": 2.7, "centre_eV": -4.83, "lower_mark_eV": -9.1, "upper_mark_eV": -1.0}, "H 1s": {"electrons_per_atom": 0.7, "centre_eV": -5.3, "lower_mark_eV": -9.1, "upper_mark_eV": -3.0}, "N 2p": {"electrons_per_atom": 3.0, "centre_eV": -5.02, "lower_mark_eV": -8.5, "upper_mark_eV": -1.1}, "Cl 3p": {"electrons_per_atom": 5.1, "centre_eV": -3.19, "lower_mark_eV": -6.5, "upper_mark_eV": -1.8}}, "shares_within_0.3_eV_of_the_valence_band_top_percent": {"C 2p": 71, "N 2p": 23, "H 1s": 2, "Cl 3p": 2, "the rest": 1}, "shares_within_0.3_eV_of_the_conduction_band_bottom_percent": {"C 2p": 63, "N 2p": 32, "Cl 3p": 1, "the rest": 4}, "shares_of_the_highest_filled_state_percent": {"C 2p": 69, "N 2p": 27, "H 1s": 2, "the rest": 1}, "shares_of_the_lowest_empty_state_percent": {"C 2p": 63, "N 2p": 32, "Cl 3p": 1, "H 1s": 1, "the rest": 4}}, "ground_state": {"method": "r²SCAN+rVV10", "program": "our DFT code", "energy_above_hull_meV_per_atom": 342, "magnetic_order": "none"}, "notes_on_the_results": {"notes": ["The remaining notes are on the crystal's structure and ground state.", "Its volume ends 7% smaller than in the measured structure from which it began. The calculation leaves out thermal and zero-point expansion."]}, "run_times": {"this_property": ["Our DFT code, r²SCAN+rVV10 single point with density of states (44 atoms, 48 k-points, 432-point k-mesh for the density of states): 2.4 min on 16 vCPUs (Intel Xeon)."]}}